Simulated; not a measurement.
{"formula": "TiNb2O7", "space_group": "Cm", "property": "refractive index and optical absorption", "method": {"name": "r²SCAN by independent particles, moved to HSE06's gap, without excitons, local fields, phonons or spin–orbit coupling", "program": "dft", "known_error": "In our tests on 54 crystals with direct gaps over 1.2 eV, it missed the refractive index measured below the gap by 3% on average, while Abbe numbers were about a quarter too high, and absorption near the edge was often only half the measured."}, "notes": ["The onsets share the error of HSE06's gap. In our tests on 25 oxides of early transition metals to which it gave 2 to 4 eV, HSE06 missed the measured gap, mostly an edge of absorption, by 0.4 eV on average, and was usually too wide.", "The remaining notes are on the crystal's structure and ground state.", "The gap in r²SCAN is typically 20 to 30% too narrow, by our tests."], "values": {"refractive_index_at_long_wavelengths": 2.19, "electronic_permittivity": 4.8, "refractive_index_at_589_nm": 2.27, "refractive_index_at_589_nm_by_polarisation": {"at 7° from c": 2.25, "along b": 2.27, "nearly perpendicular to the bc plane": 2.29}, "birefringence_at_long_wavelengths": 0.039, "birefringence_at_589_nm": 0.043, "abbe_number": 21, "onset_of_direct_absorption_at_1_per_μm_eV": 4.0, "onset_above_band_gap_eV": 0.48, "onset_of_direct_absorption_at_10_per_μm_eV": 4.51, "direct_absorption_at_589_nm_per_μm": 0, "efficiency_of_an_ideal_solar_cell_0.5_μm_thick_by_direct_absorption_percent": 0.1}, "measured": ["Measured on TiNb2O7 (alloy, C2/m): refractive index 2.37 (at 589 nm, spectroscopic ellipsometry)."], "structure": {"cell": {"a": 20.367, "b": 3.803, "c": 11.987, "beta": 120.18}, "sites": [["Ti", "2a", 0, 0, 0], ["Ti", "2a", 0.1025, 0, 0.3494], ["Ti", "2a", 0.5156, 0, 0.6178], ["Nb", "2a", 0.6212, 0, 0.9738], ["Nb", "2a", 0.6968, 0, 0.6156], ["Nb", "2a", 0.7304, 0, 0.3474], ["Nb", "2a", 0.8146, 0, 0.9865], ["Nb", "2a", 0.891, 0, 0.6313], ["Nb", "2a", 0.9228, 0, 0.3564], ["O", "2a", 0.0191, 0, 0.3706], ["O", "2a", 0.0592, 0, 0.1827], ["O", "2a", 0.1006, 0, 0.9844], ["O", "2a", 0.183, 0, 0.5665], ["O", "2a", 0.2128, 0, 0.3654], ["O", "2a", 0.3063, 0, 0.9855], ["O", "2a", 0.407, 0, 0.6091], ["O", "2a", 0.4367, 0, 0.4081], ["O", "2a", 0.5197, 0, 0.9919], ["O", "2a", 0.559, 0, 0.788], ["O", "2a", 0.5995, 0, 0.6016], ["O", "2a", 0.6366, 0, 0.3892], ["O", "2a", 0.6843, 0, 0.175], ["O", "2a", 0.7097, 0, 0.9732], ["O", "2a", 0.7594, 0, 0.7883], ["O", "2a", 0.7855, 0, 0.5713], ["O", "2a", 0.8345, 0, 0.4027], ["O", "2a", 0.8605, 0, 0.184], ["O", "2a", 0.9106, 0, 1.0006], ["O", "2a", 0.9366, 0, 0.802], ["O", "2a", 0.9831, 0, 0.5844]], "relaxed_in": "r²SCAN", "starting_structure": "a calculated one from the Alexandria database"}, "ground_state": {"method": "r²SCAN", "program": "dft", "energy_above_hull_meV_per_atom": 8, "magnetic_order": "none"}, "notes_on_the_results": {"notes": ["Every transition is moved up by 1.02 eV, which makes the least direct gap 3.77 eV, as in HSE06. The band gap in HSE06 is 3.52 eV, and without phonons nothing is absorbed between the two.", "The transition across r²SCAN's least direct gap, at Γ, is weak: its Kane energy 2|p|²/m is 0.14 eV, as a mean over polarisations. The first transition at that point whose mean Kane energy is 1 eV or more lies 1.28 eV higher.", "Some polarisation reaches 1 per μm at 3.81 eV, and at 4.17 eV all of them do, a spread of 0.36 eV. The first polarisation lies along b and the last at 55° from a, 90° apart.", "Up to 11 eV, the mean ε₂, smoothed, has a peak of 7.9 at 6.0 eV."]}, "run_times": {"this_property": ["HSE06 single point with band energies (30 atoms, 24 k-points, bands at 2 k-points): 74 s on 16 vCPUs (AMD EPYC).", "r²SCAN single point with independent-particle optics, 2 runs (30 atoms, 48 k-points): 33 s (1 k-point for the optics, 92 empty bands) and 6.8 min (133 empty bands) on 16 vCPUs (AMD EPYC).", "Together these used 2.3 vCPU-hours."]}}